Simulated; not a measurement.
{"formula": "YPd3", "space_group": "Pm-3m", "property": "phonon spectrum", "method": {"name": "harmonic phonons by finite displacements in r²SCAN", "program": "The DFT code for the forces and phonopy 4.13 for the interpolation, with our own scripts for the force constants and sums", "known_error": "In our tests on crystals that r²SCAN makes metals without moments, the entropy at 298 K was typically 2% from the measured one and at worst 13% too low (13 crystals), the highest optical frequency at Γ, without any longitudinal shift, typically 4% and at worst 14% (14), and the zone's boundary wasn't tested."}, "notes": ["The force constants are from frozen waves at 6 distinct wavevectors, on a superlattice that is at least 14 Å across.", "The electrons are smeared by 0.15 eV, which weakens any anomaly that comes from the Fermi surface.", "The sums over the modes are given whether or not the crystal survives to each temperature, and leave out anharmonicity, thermal expansion and the electrons' part.", "The k-points can move a metal's low modes far: in our tests a denser mesh raised one by half in one metal, and made a large imaginary one real in another.", "An instability that the Fermi surface causes between the calculated wavevectors could be missed, as could a weak one to a uniform strain.", "The Debye temperature is that of a Debye spectrum with the same mean frequency, and can lie far from the usual one, which rests on the sound waves.", "The dispersion's lines are in the reciprocal axes of the conventional cell, and run from Γ up to the wave that doubles the primitive cell. A point with * is interpolated, which is least sure for the lowest branches, and can make a real mode imaginary."], "structure": {"cell": {"a": 4.095}, "sites": [["Y", "1a", 0, 0, 0], ["Pd", "3c", 0, 0.5, 0.5]], "relaxed_in": "r²SCAN", "starting_structure": "a measured one from the Crystallography Open Database"}, "values": {"has_imaginary_modes": false, "highest_frequency_cm-1": 190, "optical_frequencies_at_gamma_cm-1": [120, 120, 120, 130, 130, 130, 182, 182, 182], "frequencies_at_zone_boundary_cm-1": {"R": [76, 76, 87, 87, 87, 99, 99, 99, 171, 190, 190, 190], "M": [78, 100, 102, 102, 117, 124, 124, 143, 148, 157, 179, 179], "X": [88, 88, 92, 92, 121, 127, 140, 145, 145, 165, 165, 181]}, "dispersion_cm-1": {"(ζ, 0, 0)": {"ζ = 0": [0, 0, 0, 120, 120, 120, 130, 130, 130, 182, 182, 182], "ζ = 1/8*": [26, 26, 44, 120, 120, 122, 130, 130, 130, 180, 180, 183], "ζ = 1/4*": [51, 51, 84, 115, 115, 127, 129, 133, 133, 176, 176, 184], "ζ = 3/8*": [72, 72, 105, 105, 111, 128, 135, 140, 140, 169, 169, 183], "ζ = 1/2": [88, 88, 92, 92, 121, 127, 140, 145, 145, 165, 165, 181]}, "(ζ, ζ, 0)": {"ζ = 0": [0, 0, 0, 120, 120, 120, 130, 130, 130, 182, 182, 182], "ζ = 1/8*": [30, 38, 65, 118, 120, 124, 128, 129, 133, 179, 180, 182], "ζ = 1/4": [56, 72, 109, 114, 121, 123, 124, 127, 146, 169, 179, 180], "ζ = 3/8*": [75, 98, 101, 111, 112, 125, 125, 143, 154, 154, 177, 179], "ζ = 1/2": [78, 100, 102, 102, 117, 124, 124, 143, 148, 157, 179, 179]}, "(ζ, ζ, ζ)": {"ζ = 0": [0, 0, 0, 120, 120, 120, 130, 130, 130, 182, 182, 182], "ζ = 1/8*": [39, 39, 80, 117, 117, 126, 131, 131, 131, 179, 179, 181], "ζ = 1/4*": [68, 68, 105, 105, 115, 125, 125, 132, 157, 165, 179, 179], "ζ = 3/8*": [81, 81, 91, 91, 104, 107, 107, 113, 164, 183, 186, 186], "ζ = 1/2": [76, 76, 87, 87, 87, 99, 99, 99, 171, 190, 190, 190]}}, "density_of_states": {"bin_width_cm-1": 10, "percent_of_modes": [0, 0, 0, 0, 1, 1, 2, 5, 5, 9, 11, 13, 11, 7, 5, 5, 6, 11, 9]}, "mean_frequency_cm-1": 127, "mean_frequency_by_element_cm-1": {"Y": 147, "Pd": 120}, "debye_temperature_of_the_mean_frequency_K": 244, "widest_gap_cm-1": 0, "zero_point_energy_meV_per_atom": 23.6, "vibrational_free_energy_meV_per_atom": {"50 K": 23, "100 K": 18, "200 K": -5, "298 K": -40, "600 K": -191, "1000 K": -451}, "vibrational_entropy_J_per_K_mol_atoms": {"50 K": 4.3, "100 K": 14.5, "200 K": 29.3, "298 K": 38.7, "600 K": 55.9, "1000 K": 68.6}, "isochoric_heat_capacity_J_per_K_mol_atoms": {"50 K": 9.8, "100 K": 18.9, "200 K": 23.2, "298 K": 24.1, "600 K": 24.7, "1000 K": 24.9}, "isochoric_specific_heat_at_298_K_J_per_g_K": 0.236, "mean_on_site_force_constant_N_per_m": {"Y": 121, "Pd": 97}, "rms_displacement_along_one_axis_at_298_K_Å": {"Y": 0.076, "Pd": 0.082}, "rms_displacement_along_one_axis_at_0_K_Å": {"Y": 0.038, "Pd": 0.038}}, "measured": ["Measured: Debye temperature 312 K (polycrystal, calorimetric, low-temperature specific heat)."], "ground_state": {"method": "r²SCAN", "program": "dft", "energy_above_hull_meV_per_atom": 0, "magnetic_order": "none"}, "notes_on_the_results": {"notes": ["The zone's boundary is listed only where a wave doubles the cell. The softest mode there has 100% of its kinetic energy on Pd. Pd moves furthest.", "The spectrum has no gap wider than 6 cm⁻¹."]}, "run_times": {"this_property": ["r²SCAN single point (4 atoms, 2,048 k-points): 8 s on 4 vCPUs (AMD EPYC).", "r²SCAN single point, 10 runs: from 18 s (4 atoms, 2,048 k-points) to 84 s (16 atoms, 512 k-points) on 16 vCPUs (AMD EPYC), summing to 8.0 min.", "phonopy, phonon spectrum and thermal properties from given force constants (4 atoms): 2 s on 4 vCPUs (AMD EPYC).", "phonopy, phonon density of states from given force constants (4 atoms): 2 s on 4 vCPUs (AMD EPYC).", "phonopy, phonon dispersion from given force constants (4 atoms): 1 s on 4 vCPUs (AMD EPYC).", "Together these used 2.1 vCPU-hours."]}}